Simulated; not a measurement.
{"formula": "Mn6NiRh5", "space_group": "Immm", "property": "relaxed structure and formation energy", "method": {"name": "r²SCAN", "program": "dft", "known_error": "On magnetic metals in our tests, it missed measured formation enthalpies by 0.08 eV per atom and volumes by 2% on average. Its competing phases and elements may have used any of our builds. Put on one zero, their energies agreed within 0.13 meV per atom in nine of ten, but about one magnetic run in fifty ended in another state."}, "notes": ["A learned potential took the relaxation's first steps, and DFT finished it. No distortion of lower symmetry was looked for, except any that an order of spins or orbitals brings, so the crystal may be unstable against one.", "The hull is built from a list of measured and predicted phases of these elements, in the same method. Most of those were relaxed by a learned potential and then loosely by DFT, which in a few left the potential's cell as it was.", "In our tests the cohesive energies of 22 transition metals missed by 0.4 eV per atom on average, and a compound carries its elements' errors in proportion.", "The states at the Fermi level are averaged over about 0.1 eV.", "A label such as Mn1 counts that element's sites, in the structure's order.", "The formation energy is relative to antiferromagnetic δ-Mn (lower in r²SCAN than its usual form), ferromagnetic fcc Ni and fcc Rh.", "Our list of phases has no other structure of this formula, so none was compared.", "r²SCAN can give a metal moments that are too large, or that the real one lacks, and can choose the wrong order.", "r²SCAN's large moments on Mn made several metals' volumes over 5% too large in our tests."], "caution": "Some of these results are doubtful; see the notes after them.", "values": {"formation_energy_eV_per_atom": -0.406, "energy_above_hull_meV_per_atom": 0, "cohesive_energy_eV_per_atom": 4.68, "band_gap_eV": 0.0, "states_at_fermi_level_per_eV_per_atom": 0.6, "unenhanced_sommerfeld_coefficient_mJ_per_K2_per_mol_of_atoms": 1.4, "density_g_per_cm3": 9.16, "volume_Å3_per_atom": 13.63, "magnetic_order": "ferromagnetic", "kind_of_order_is_decided_in_this_method": false, "net_moment_μB_per_formula_unit": 25.7, "dimensions_of_bonding": 3, "is_polar": false, "nearest_neighbours_Å": {"Mn–Ni": 2.58, "Mn–Rh": 2.58}, "neighbours": {"Mn1": "6 Rh (2 at 2.58 and 4 at 2.62 Å), 2 Ni at 2.59 Å and 6 Mn (1 at 2.96, 4 at 2.99 and 1 at 3.06 Å)", "Mn2": "1 Ni at 2.58 Å, 7 Rh at 2.59 to 2.65 Å and 6 Mn (1 at 2.98, 2 at 2.99 and 3 at 3.04 Å)", "Ni": "8 Mn (4 at 2.58 and 4 at 2.59 Å) and 6 Rh (4 at 3.00 and 2 at 3.01 Å)", "Rh1": "8 Mn (4 at 2.59 and 4 at 2.62 Å), 4 Rh at 3.01 Å and 2 Ni at 3.01 Å", "Rh2": "8 Mn (2 at 2.58, 4 at 2.60 and 2 at 2.65 Å), 2 Ni at 3.00 Å and 4 Rh (2 at 3.01 and 2 at 3.02 Å)", "Rh3": "8 Mn at 2.62 Å and 6 Rh (4 at 3.01 and 2 at 3.02 Å)"}, "lowest_mixture_of_other_formulas": [{"formula": "MnRh", "space_group": "Pm-3m", "share_of_atoms": 0.667, "formation_energy_eV_per_atom": -0.42, "structure_is_from": "the Materials Project"}, {"formula": "Mn2NiRh", "space_group": "Fm-3m", "share_of_atoms": 0.333, "formation_energy_eV_per_atom": -0.378, "structure_is_by_analogy": true}], "energy_above_that_mixture_meV_per_atom": 0}, "structure": {"cell": {"a": 4.258, "b": 6.023, "c": 12.758}, "sites": [["Mn", "4g", 0, 0.2461, 0], ["Mn", "8l", 0, 0.2524, 0.3352], ["Ni", "2b", 0, 0.5, 0.5], ["Rh", "2c", 0.5, 0.5, 0], ["Rh", "4i", 0, 0, 0.1655], ["Rh", "4j", 0.5, 0, 0.3337]], "relaxed_in": "r²SCAN", "before_relaxation": {"source": "a calculated one from the Alexandria database", "space_group": "Immm", "cell": {"a": 4.293, "b": 6.028, "c": 12.866}, "sites": [["Mn", "4g", 0, 0.2458, 0], ["Mn", "8l", 0, 0.2525, 0.3352], ["Ni", "2b", 0, 0.5, 0.5], ["Rh", "2c", 0.5, 0.5, 0], ["Rh", "4i", 0, 0, 0.1658], ["Rh", "4j", 0.5, 0, 0.3337]]}}, "notes_on_the_results": {"notes": ["The relaxed crystal is itself among the listed phases, one built by analogy with a form of Mn₆Co₅Ni.", "The magnetic order is undecided, since the lowest states are too close to rank with confidence."]}, "run_times": {"relaxation_and_ground_state": ["The learned potential PET-OMat, first guess at the structure, which DFT may not use (12 atoms): 12 s on 4 vCPUs (AMD EPYC).", "r²SCAN single point, 9 runs (spin-polarised): from 19 s (12 atoms, 72 k-points) to 46 s (12 atoms, 192 k-points, light settings) on 4 vCPUs (Intel Xeon), summing to 5.1 min.", "r²SCAN single point, 17 runs (spin-polarised): from 7 s (24 atoms, 96 k-points, light settings) to 68 s (24 atoms, 120 k-points, light settings) on 16 vCPUs, summing to 7.9 min.", "r²SCAN relaxation, 6 runs (spin-polarised): from 23 s (12 atoms, 240 k-points, 5 steps) to 3.0 min (24 atoms, 135 k-points, 7 steps) on 16 vCPUs (Intel Xeon), summing to 7.1 min.", "r²SCAN single point with band energies (12 atoms, 540 k-points, bands at 210 k-points, spin-polarised): 43 s on 16 vCPUs (AMD EPYC).", "Together these used 4.5 vCPU-hours."]}}